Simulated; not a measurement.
{"material": "amorphous SiO₂/largely crystalline HfO₂ with an oxide layer of 50% La and 50% Sc", "family": "dipole layers between amorphous silica and largely crystalline hafnia", "design": {"dopant": "La", "codopant": "Sc", "share": 50}, "added_cations_1e14_per_cm2": {"La": 3.63, "Sc": 3.63}, "method": "Learned potentials made this structure. NEP89 quenched the two films, and PET-MAD relaxed them, and then, with every mass set to 25 u, melted the middle of the stack at 5000 K, held it at 3200 K for 4.5 ps, cooled it to 1400 K in 9 ps and then to 100 K, and relaxed it. r²SCAN at 500 eV (PAW, Γ point, dipole correction) then relaxed it for up to 12 steps, towards 0.12 eV/Å. Atoms tagged 0 stayed where the potentials put them, and those tagged 2 moved as one body. The undoped stacks' and crystalline oxides' values were calculated beforehand in the DFT code, with the same PAW files. A threshold shift is the vacuum step of a blank, which is the same stack with a layer of HfO₂, less this stack's.", "check_against_measurements": "This method missed its check: for six elements, differences between mean shifts were 0.32 V off, where 0.25 was allowed and predicting no change gives 0.44. That supports a large change's direction, and not its size. The other quantities are unchecked. Measured with Sc alone, in other stacks: −0.05 V for a whole film of its oxide, with fixed charge taken out (Adachi et al., ECS Transactions 11(4), 157, 2007).", "limits": "There is no silicon channel, gate metal or fixed charge, and the layer was put at the interface by hand. The potentials have no explicit long-range electrostatics. PET-MAD's energies favour large dipoles more than r²SCAN's do, so it probably exaggerates differences between layers. The slab's free faces can set its gap. The melt's height is fixed by an assumed volume for each oxide, which the added thickness mostly repeats.", "note": "This is one small glass. Its step scatters from glass to glass by 0.6 to 1.2 V, depending on the layer, so only the mean of many is a prediction. A state's shares are as the DFT code divides it among the atoms, and another division would give other shares.", "zero_of_the_shifts": "The blank only adds HfO₂ to HfO₂, which should shift nothing, yet its vacuum step lies 0.26 ± 0.05 V from that of the stack with no layer, for an unknown cause. So the zero of these shifts is unsure by about that much, and those from the blank were mostly more negative than the measured ones.", "threshold_shift_of_all_cells_V": {"mean": -0.437, "standard_error": 0.065, "cells": 128, "mean_from_the_stack_with_no_layer": -0.172}, "r2SCAN": {"vacuum_step_hafnia_less_silica_eV": -0.322, "slab_gap_eV": 3.889, "highest_filled_state_shares": {"O": 0.95, "Si": 0.0, "Hf": 0.04, "Sc": 0.0, "La": 0.0}, "lowest_empty_state_shares": {"O": 0.42, "Si": 0.0, "Hf": 0.4, "Sc": 0.1, "La": 0.08}, "threshold_shift_V": -0.654, "largest_force_left_eV_per_angstrom": 0.098, "dopants": {"La": {"effective_coordination_number": 4.71, "oxygen_bond_angstrom": 2.375, "share_of_its_oxygens_on_Si": 0.32, "share_of_its_oxygens_on_Hf": 0.68}, "Sc": {"effective_coordination_number": 4.8, "oxygen_bond_angstrom": 2.062, "share_of_its_oxygens_on_Si": 0.25, "share_of_its_oxygens_on_Hf": 0.88}}, "Si_O_Si_bridges": 42, "oxygens_on_one_Si": 12, "O_O_bonds": 0}, "structure_from_the_learned_potentials": {"cell_angstrom": [10.5, 10.5, 29.0], "elements": "O O O O O O Si O Si Si Si O O O O O Si Si Si O O O O O O Si Si Si O O O Si O O O O Si O O O O Si O O O O Si Si O O Si Si O O Si O O O O O Si Si Si Si O O O Si O O O Si O O Hf O O Hf O Hf O O O Hf O Hf O O O O Hf O Hf Hf Hf Hf O O O O O O Hf O O O Hf O Hf O O O O Hf O O Hf Hf O O O Hf O O Hf O Hf O O O Hf Hf O O O Hf Hf O O O O Hf O O Sc La O La O La O Sc O Sc O O Sc O O O O La O O", "tags": "10111001101101000101001001100010000101111001000010001111001111100101010121112212222122111221211121121122211112112222121221122112211122122111222111111111111111111111", "positions_angstrom": [[0.644, 1.139, 12.122], [5.072, 6.774, 6.43], [5.213, 6.262, 10.048], [7.885, 2.612, 15.324], [3.031, 7.732, 10.901], [7.881, 7.636, 6.092], [1.552, 8.604, 6.435], [7.14, 7.689, 10.993], [4.233, 5.027, 9.687], [4.148, 9.952, 6.267], [7.366, 0.835, 11.656], [2.898, 5.093, 10.632], [2.979, 3.093, 6.337], [5.098, 1.911, 15.764], [3.766, 5.393, 8.159], [9.77, 1.144, 8.524], [4.413, 2.364, 6.568], [6.538, 8.56, 12.268], [8.202, 1.289, 8.928], [4.835, 3.584, 10.145], [1.189, 4.68, 7.918], [5.832, 3.13, 6.26], [2.474, 9.9, 12.145], [2.469, 7.542, 7.299], [9.342, 5.638, 5.371], [2.097, 6.445, 10.993], [3.535, 8.72, 12.079], [9.357, 4.074, 5.818], [6.7, 7.83, 8.284], [0.802, 9.751, 7.298], [0.929, 6.639, 9.914], [0.252, 5.694, 8.78], [4.373, 0.968, 5.72], [9.897, 6.681, 7.779], [2.63, 5.498, 5.836], [7.53, 5.564, 9.279], [3.447, 0.871, 8.721], [3.666, 3.32, 18.165], [0.737, 9.994, 9.984], [5.946, 1.664, 11.711], [7.968, 4.521, 11.587], [7.42, 2.819, 6.54], [1.883, 1.278, 8.538], [7.25, 6.177, 15.664], [0.444, 3.66, 5.73], [4.423, 2.023, 8.156], [1.805, 4.212, 6.462], [0.62, 0.262, 8.538], [6.639, 7.774, 13.692], [3.784, 10.035, 7.86], [9.432, 7.019, 6.239], [6.34, 7.835, 6.706], [5.067, 9.104, 11.832], [9.881, 4.68, 9.712], [6.664, 6.874, 9.64], [1.644, 6.204, 12.582], [8.34, 2.939, 5.132], [7.462, 1.465, 7.473], [3.31, 5.745, 14.805], [3.848, 0.992, 10.287], [4.546, 2.244, 11.088], [8.32, 4.337, 10.023], [2.421, 6.814, 13.991], [3.541, 6.37, 6.884], [8.438, 3.956, 7.216], [7.659, 0.335, 10.094], [2.795, 9.296, 5.562], [8.231, 1.232, 16.19], [5.598, 9.187, 6.142], [0.019, 8.919, 12.286], [0.24, 7.899, 5.695], [0.894, 10.116, 11.634], [7.798, 3.025, 21.85], [6.042, 9.833, 18.988], [2.431, 6.552, 19.786], [5.028, 4.815, 16.551], [7.798, 10.026, 21.85], [3.96, 1.272, 22.347], [1.221, 1.262, 19.795], [1.294, 6.52, 23.442], [7.842, 1.274, 23.807], [10.326, 6.522, 22.048], [10.326, 3.022, 22.05], [8.088, 2.998, 19.532], [2.589, 4.771, 23.818], [1.295, 3.02, 23.443], [6.189, 4.264, 14.07], [7.563, 8.108, 17.962], [1.395, 8.221, 19.441], [7.842, 4.773, 23.805], [6.549, 3.02, 23.437], [1.257, 5.524, 16.782], [9.212, 4.772, 22.335], [2.401, 2.965, 19.73], [2.814, 4.315, 16.494], [7.411, 8.342, 15.959], [0.148, 1.271, 23.863], [3.723, 4.752, 20.302], [9.856, 1.141, 16.086], [5.402, 1.27, 23.868], [9.293, 8.079, 15.452], [2.673, 3.191, 14.872], [1.295, 10.02, 23.443], [0.148, 4.772, 23.864], [2.548, 6.524, 21.861], [3.73, 1.239, 20.083], [10.43, 4.602, 18.047], [8.84, 8.297, 20.256], [8.1, 9.968, 19.388], [10.324, 10.021, 22.052], [6.175, 3.22, 19.043], [1.41, 3.023, 17.444], [5.073, 10.021, 22.055], [6.549, 6.52, 23.436], [2.589, 1.274, 23.819], [5.402, 8.27, 23.868], [5.336, 7.97, 18.481], [9.212, 1.271, 22.335], [9.869, 2.732, 18.645], [2.547, 3.026, 21.86], [7.799, 6.525, 21.85], [8.254, 6.558, 19.474], [7.67, 1.446, 17.755], [2.59, 8.273, 23.817], [3.961, 8.271, 22.345], [9.765, 10.012, 18.257], [8.046, 3.553, 13.323], [5.402, 4.771, 23.868], [7.841, 8.272, 23.804], [8.956, 4.773, 20.218], [2.366, 10.039, 19.742], [0.404, 1.177, 17.801], [0.148, 8.27, 23.865], [5.073, 3.021, 22.055], [1.29, 4.805, 19.575], [6.549, 10.02, 23.437], [9.212, 8.271, 22.334], [3.667, 2.647, 12.382], [8.275, 4.527, 17.804], [3.884, 8.376, 20.088], [5.073, 6.52, 22.053], [3.96, 4.77, 22.346], [2.547, 10.027, 21.861], [9.808, 4.336, 13.675], [4.997, 4.794, 18.753], [1.22, 3.016, 13.032], [7.39, 9.924, 12.446], [9.738, 7.184, 13.435], [3.588, 7.828, 13.462], [5.175, 1.346, 17.907], [7.476, 10.344, 15.77], [7.025, 4.29, 16.27], [8.621, 1.192, 20.265], [4.626, 2.908, 14.247], [1.228, 7.499, 14.764], [5.345, 7.94, 16.424], [5.361, 6.361, 15.013], [9.892, 6.567, 18.322], [2.07, 10.347, 17.755], [3.698, 6.502, 18.258], [6.225, 6.367, 19.279], [0.515, 8.142, 17.073], [8.006, 2.793, 9.613], [8.374, 1.817, 12.427]]}, "structure_after_r2SCAN": {"cell_angstrom": [10.5, 10.5, 29.0], "elements": "O O O O O O Si O Si Si Si O O O O O Si Si Si O O O O O O Si Si Si O O O Si O O O O Si O O O O Si O O O O Si Si O O Si Si O O Si O O O O O Si Si Si Si O O O Si O O O Si O O Hf O O Hf O Hf O O O Hf O Hf O O O O Hf O Hf Hf Hf Hf O O O O O O Hf O O O Hf O Hf O O O O Hf O O Hf Hf O O O Hf O O Hf O Hf O O O Hf Hf O O O Hf Hf O O O O Hf O O Sc La O La O La O Sc O Sc O O Sc O O O O La O O", "tags": "10111001101101000101001001100010000101111001000010001111001111100101010121112212222122111221211121121122211112112222121221122112211122122111222111111111111111111111", "positions_angstrom": [[0.548, 1.053, 12.019], [5.072, 6.774, 6.43], [5.24, 6.234, 10.052], [7.738, 2.53, 15.058], [3.045, 7.72, 10.8], [7.881, 7.636, 6.092], [1.552, 8.604, 6.435], [7.165, 7.699, 10.929], [4.245, 5.017, 9.679], [4.148, 9.952, 6.267], [7.332, 0.836, 11.611], [2.896, 5.092, 10.586], [2.979, 3.093, 6.337], [5.067, 1.802, 15.47], [3.766, 5.393, 8.159], [9.77, 1.144, 8.524], [4.413, 2.364, 6.568], [6.507, 8.569, 12.175], [8.202, 1.289, 8.928], [4.842, 3.569, 10.109], [1.189, 4.68, 7.918], [5.832, 3.13, 6.26], [2.421, 9.842, 12.095], [2.469, 7.542, 7.299], [9.342, 5.638, 5.371], [2.096, 6.448, 10.917], [3.516, 8.698, 12.0], [9.357, 4.074, 5.818], [6.7, 7.83, 8.284], [0.802, 9.751, 7.298], [0.929, 6.669, 9.855], [0.252, 5.694, 8.78], [4.373, 0.968, 5.72], [9.897, 6.681, 7.779], [2.63, 5.498, 5.836], [7.528, 5.564, 9.158], [3.447, 0.871, 8.721], [3.477, 3.18, 17.874], [0.751, 9.931, 9.922], [5.922, 1.68, 11.693], [7.871, 4.595, 11.48], [7.42, 2.819, 6.54], [1.883, 1.278, 8.538], [7.057, 6.043, 15.502], [0.444, 3.66, 5.73], [4.423, 2.023, 8.156], [1.805, 4.212, 6.462], [0.62, 0.262, 8.538], [6.574, 7.726, 13.554], [3.784, 10.035, 7.86], [9.432, 7.019, 6.239], [6.34, 7.835, 6.706], [5.038, 9.103, 11.737], [9.873, 4.69, 9.711], [6.674, 6.856, 9.611], [1.578, 6.196, 12.46], [8.34, 2.939, 5.132], [7.462, 1.465, 7.473], [3.152, 5.647, 14.61], [3.859, 0.966, 10.274], [4.523, 2.243, 11.058], [8.293, 4.355, 9.953], [2.33, 6.798, 13.86], [3.541, 6.37, 6.884], [8.438, 3.956, 7.216], [7.603, 0.331, 10.051], [2.795, 9.296, 5.562], [8.047, 1.121, 15.893], [5.598, 9.187, 6.142], [-0.042, 8.829, 12.147], [0.24, 7.899, 5.695], [0.843, 10.039, 11.572], [7.597, 2.878, 21.514], [5.825, 9.7, 18.658], [2.227, 6.411, 19.467], [4.82, 4.623, 16.227], [7.596, 9.879, 21.515], [3.758, 1.124, 22.011], [1.006, 1.121, 19.487], [1.093, 6.373, 23.106], [7.641, 1.126, 23.472], [10.125, 6.375, 21.713], [10.124, 2.875, 21.715], [7.89, 2.854, 19.226], [2.388, 4.624, 23.483], [1.093, 2.873, 23.107], [6.063, 4.258, 13.842], [7.362, 7.988, 17.687], [1.21, 8.098, 19.154], [7.64, 4.626, 23.47], [6.348, 2.873, 23.101], [0.971, 5.423, 16.462], [9.01, 4.624, 21.999], [2.187, 2.832, 19.41], [2.59, 4.287, 16.304], [7.227, 8.24, 15.677], [-0.053, 1.124, 23.527], [3.524, 4.626, 19.975], [9.674, 1.042, 15.779], [5.201, 1.123, 23.532], [9.104, 7.93, 15.191], [2.488, 3.102, 14.729], [1.094, 9.873, 23.107], [-0.054, 4.625, 23.529], [2.347, 6.377, 21.525], [3.521, 1.098, 19.752], [10.206, 4.497, 17.777], [8.639, 8.161, 19.934], [7.894, 9.814, 19.069], [10.123, 9.873, 21.716], [5.991, 3.103, 18.685], [1.22, 2.926, 17.213], [4.871, 9.874, 21.72], [6.347, 6.372, 23.1], [2.388, 1.127, 23.484], [5.2, 8.122, 23.532], [5.128, 7.834, 18.163], [9.011, 1.124, 21.999], [9.656, 2.6, 18.327], [2.346, 2.878, 21.524], [7.598, 6.377, 21.514], [8.037, 6.415, 19.176], [7.47, 1.337, 17.437], [2.388, 8.126, 23.481], [3.76, 8.123, 22.01], [9.555, 9.908, 17.93], [7.927, 3.545, 13.183], [5.2, 4.623, 23.532], [7.64, 8.125, 23.469], [8.772, 4.627, 19.899], [2.16, 9.921, 19.423], [0.208, 1.071, 17.491], [-0.054, 8.122, 23.529], [4.871, 2.873, 21.72], [1.094, 4.678, 19.283], [6.348, 9.872, 23.101], [9.011, 8.123, 21.999], [3.577, 2.665, 12.282], [8.078, 4.43, 17.548], [3.692, 8.194, 19.744], [4.872, 6.373, 21.718], [3.758, 4.623, 22.011], [2.346, 9.88, 21.525], [9.684, 4.348, 13.526], [4.799, 4.654, 18.453], [1.083, 2.957, 12.912], [7.343, 9.932, 12.401], [9.641, 7.055, 13.224], [3.556, 7.761, 13.352], [4.976, 1.208, 17.608], [7.318, 10.232, 15.453], [6.818, 4.132, 16.07], [8.42, 1.042, 19.933], [4.47, 2.968, 14.15], [1.146, 7.521, 14.594], [5.153, 7.829, 16.131], [5.237, 6.219, 14.753], [9.703, 6.448, 18.078], [1.864, 10.223, 17.438], [3.452, 6.304, 17.882], [6.004, 6.231, 18.948], [0.315, 8.059, 16.826], [8.007, 2.803, 9.576], [8.377, 1.844, 12.28]]}, "run_times": ["melt and quench of 2 cells with the learned potential PET-MAD, 64 runs (164 atoms): 2,180 to 5,998 s each on 4 vCPUs (AMD EPYC, Intel Xeon).", "r²SCAN relaxation, 128 runs (164 atoms): 141 to 934 s each on 16 vCPUs (AMD EPYC, Intel Xeon).", "HSE06 single point, 4 runs (164 atoms): 595 to 769 s each on 16 vCPUs (AMD EPYC, Intel Xeon)."]}